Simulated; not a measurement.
{"fragment": "Ru(tmm)(CO)3", "formula": "RuC7H6O3", "covered_by": "C2H5*, 8 in the cell, or 5.0 a nm²", "abbreviations": {"tmm": "trimethylenemethane, C4H6"}, "face": "RuAl(100)", "about": "Part of a network of reactions for the thermal atomic layer deposition of RuAl on itself. The slab was cut from the crystal at rev-vdW-DF2's lattice (a = 2.993 Å), and is 8.8 Å thick, with its lowest 57% of atoms held and Al outermost. In rev-vdW-DF2 it had the lowest surface energy of 8 endings of 5 low-index faces that aren't polar, each in its smallest cell, at chemical potentials midway between those of the film's equilibria with its two neighbouring solids. In rev-vdW-DF2's tests of this slab with Cl, CO and an adatom, a finer k-mesh than the energies' moved an energy of adsorption by up to 0.02 eV (0.9%), a wider cell (where the site was the same) by 0.02 eV (0.9%), and more held layers by 0.02 eV (1.2%), where the percentages are of those energies' mean size.", "method": "Plane-wave PAW DFT in our DFT code. rev-vdW-DF2 made the structures and vibrations, from starts that learned potentials proposed, and r²SCAN+rVV10, optB88-vdW and RPBE are single points on those structures. optB88-vdW is close kin to rev-vdW-DF2, so their agreement shows little. RPBE has no dispersion, so it binds large fragments too weakly, to the slab and to each other. A star marks what is adsorbed. Energies are electronic, with no zero-point energy unless they say so. PET-MAD ran with D3 dispersion. The slab is Al72Ru54, with its lowest 72 atoms held, in a cell of 1.61 nm² by 32.5 Å, with a dipole correction. Its k-mesh is 2×2 shifted for structures and 3×3 for energies, which are extrapolated from a Gaussian smearing of 0.2 eV. Each energy had a search for lower electronic states. rev-vdW-DF2's also tested for a magnet, and the other methods have spin only where it found one. In a bond or a structure the slab's atoms are marked (s) and the layer's (l), and z is from the slab's highest atom under the layer alone. Atoms count as bonded within 1.22 times the sum of their covalent radii plus 0.1 Å, and hollows of different stacking aren't told apart. Wavenumbers are with the slab held still, so by the reduced mass the stretch of a bond to one of its atoms is too low, by up to about half where that atom is much the lighter. The layer is held still too, so the stretch of a heavy atom's bond to one of its light atoms can be several times too low. The layer's copies are spectators, and whatever the equation names is added to them. Every structure has that same count, which stay whole on the slab but are arranged anew, and its energy is taken against the layer alone, as its own search arranged it, which needn't be the lowest way. What is added can squeeze the spectators into the rest of a small cell, which can cost more than on a wide face at this coverage. Only a metal atom that is added, bare or in a complex, may bond to spectators, and not if one of its ligands is their like. Any other bond to one counts as another species, and so as another step. Whether such a layer would form, or last at a process's temperature, isn't tested here.", "the_layer_alone_in_rev-vdW-DF2": {"copies_by_their_bonds": {"C to 1 Al": 8}}, "known_errors": ["Against 9 binding energies of H, O and small molecules on Ru, Rh and Ir, derived from measurements, the mean absolute error was 0.33 eV (29% of the mean size) in rev-vdW-DF2, 0.49 (43%) in r²SCAN+rVV10, 0.33 (29%) in optB88-vdW and 0.29 (25%) in RPBE. In rev-vdW-DF2, all of them were too strong. RPBE's error is mostly that of NH₃ and two alkanes, which it binds too weakly or not at all. In rev-vdW-DF2, 7 differences between them of over 0.2 eV (0.61 on average) were 25% off, and 100% had the right sign. So rev-vdW-DF2 missed our pass mark (0.2 eV and 25%, with differences under 50% off and 85% right in sign). Trends between faces are barely tested. No measured case had a halogen, a precursor or a large ligand, or was on Mo or a compound.", "In all 26 whole reactions that were checked against tabulated enthalpies (of metal halides, carbonyls and RuO₄), all four methods put the way from the gaseous precursor to the film too far uphill, by a mean 1.6 to 1.9 eV a molecule (47% to 57% of the mean size). Their spread doesn't show this error, and how it's shared among the steps is unknown.", "That check is of clean faces. Among spectators only two values were checked, water's binding among O on Ru and CO's barrier to burning among O on Rh (with 0.44 of a layer, against the measured 0.5), and the mean absolute error was 0.18 eV (20% of the mean size) in rev-vdW-DF2, 0.33 (37%) in r²SCAN+rVV10, 0.18 (21%) in optB88-vdW and 0.27 (30%) in RPBE. These are too few for a pass.", "A lower arrangement may exist. A fragment that is no step's reactant has seldom had such a start.", "Of 161 random states and tops on covered faces, a search twice as long from another seed found one lower by over 0.1 eV for 29 (18%), by 1.12 eV at most, and only a higher one for 25. It found one for 1 of the 2 that had none.", "In 14 random cases with no spin in the narrower cells, VASP's r²SCAN+rVV10 gave the saddles' heights over their two ends within 0.008 eV of this program's on average (1.0% of their mean size), and 0.04 eV at worst."], "search": "The learned potential PET-MAD relaxed 56 starts, and then 48 changes to the lowest. The starts brought the free molecule down onto the layer or into a hole in it, or took its poses from the clean face, so a lower form may lie behind a barrier. Another learned potential relaxed the lowest again. DFT relaxed 4 of the proposed structures.", "reaction": "Ru(tmm)(CO)3(g) → Ru(tmm)(CO)3*", "its_energy_eV": {"covered": {"rev-vdW-DF2": -0.35, "r²SCAN+rVV10": -0.42, "optB88-vdW": -0.53, "RPBE": 0.2, "range": "0.73 eV, 195% of their mean size (0.18 eV without RPBE)", "signs": "differ, but only by RPBE's"}, "clean": {"rev-vdW-DF2": -1.53, "r²SCAN+rVV10": -1.53, "optB88-vdW": -1.71, "RPBE": -0.26}}, "rise_from_the_clean_face_eV": {"rev-vdW-DF2": 1.18, "r²SCAN+rVV10": 1.11, "optB88-vdW": 1.18, "RPBE": 0.45, "range": "0.73 eV, 74% of their mean size (0.07 eV without RPBE)", "signs": "agree"}, "in_rev-vdW-DF2": {"bonded": "it lies clear of the slab", "bonded_on_the_clean_face": "Ru to 1 Al; C to 1 Al; O to 1 Al (×2)", "bonds_to_the_slab_Å": "none, and the nearest contact is 5.07 Å", "own_bonds_Å": {"Ru1–C2": 2.25, "Ru1–C5": 2.09, "C2–C5": 1.44, "Ru1–C6": 2.25, "C5–C6": 1.44, "Ru1–C9": 2.25, "C5–C9": 1.44, "Ru1–C12": 1.92, "C12–O13": 1.15, "Ru1–C14": 1.92, "C14–O15": 1.15, "Ru1–C16": 1.92, "C16–O17": 1.15}, "bader_charge_e": -0.02, "bader_charges_e": {"Ru1": 0.85, "C2": -0.15, "C5": -0.06, "C6": -0.15, "C9": -0.15, "C12": 0.94, "O13": -1.12, "C14": 0.93, "O15": -1.12, "C16": 0.94, "O17": -1.12}, "work_function_eV": {"the_layer_alone": 4.15, "with_it": 3.76}, "wavenumbers_cm-1": "11 20 30 36 40 51 81 87 95 97 103 106 340 340 383 420 421 423 450 461 462 465 466 530 531 546 745 771 800 800 878 879 905 941 968 1016 1016 1335 1336 1454 1455 1465 1974 1979 2052 3049 3049 3053 3137 3139 3139", "to_the_nearest_spectators_Å": ["O13–H(l) 2.71", "O15–H(l) 2.89", "O13–H(l) 2.89"], "structure_Å": "Ru1 0.00 0.00 6.38; C2 -1.43 0.33 8.08; H3 -1.91 1.31 8.07; H4 -2.08 -0.51 8.29; C5 -0.04 0.25 8.45; C6 0.55 -1.05 8.29; H7 -0.06 -1.93 8.50; H8 1.62 -1.16 8.44; C9 0.77 1.34 8.00; H10 0.34 2.35 7.99; H11 1.85 1.29 8.14; C12 -0.69 1.40 5.26; O13 -1.12 2.29 4.66; C14 1.68 -0.26 5.48; O15 2.72 -0.42 5.02; C16 -0.93 -1.49 5.59; O17 -1.50 -2.41 5.21; H(l) -0.06 1.60 2.27; H(l) 1.97 -2.88 3.70; H(l) -1.99 0.85 2.32"}, "notes": ["Ru(tmm)(CO)3* is bound differently on the clean face (Ru to 1 Al; C to 1 Al; O to 1 Al (×2)), so the two faces' values are of unlike states."], "run_times": ["a search for a fragment's layers with the learned potential PET-MAD (252 atoms): 12,454 s on 16 vCPUs (Intel Xeon).", "anneals by molecular dynamics, and relaxations with a learned potential, and not DFT (182 atoms): 106 s on one shared H100.", "relaxations with a learned potential, and not DFT, 2 runs (182 to 199 atoms): 1 to 2 s each on one shared H100.", "rev-vdW-DF2 relaxation of a slab in our DFT code, 8 runs (182 to 199 atoms): 193 to 3,025 s each on 16 vCPUs (AMD EPYC, Intel Xeon).", "rev-vdW-DF2 single point on a slab in our DFT code, with a search for lower electronic states, 3 runs (182 atoms): 120 to 481 s each on 16 vCPUs (AMD EPYC, Intel Xeon).", "a search for a fragment's poses with the learned potential PET-MAD (143 atoms): 1,227 s on 16 vCPUs (AMD EPYC).", "a search for a fragment's poses among spectators with the learned potential PET-MAD (199 atoms): 1,973 s on 16 vCPUs (Intel Xeon).", "r²SCAN+rVV10 single point on a slab in our DFT code, with a search for lower electronic states, 2 runs (182 to 199 atoms): 334 to 379 s each on 16 vCPUs (Intel Xeon).", "optB88-vdW single point on a slab in our DFT code, with a search for lower electronic states, 2 runs (182 to 199 atoms): 127 to 137 s each on 16 vCPUs (AMD EPYC).", "RPBE single point on a slab in our DFT code, with a search for lower electronic states, 2 runs (182 to 199 atoms): 113 to 138 s each on 16 vCPUs (AMD EPYC, Intel Xeon).", "a run of our DFT code that needed more memory (199 atoms): 410 s on 16 vCPUs (AMD EPYC).", "rev-vdW-DF2 single point on a slab in our DFT code, with a search for lower electronic states (199 atoms): 309 s on 32 vCPUs (Intel Xeon).", "rev-vdW-DF2 force constants of an adsorbate by finite differences in our DFT code, 3 runs (199 atoms): 1,346 to 2,778 s each on 16 vCPUs (AMD EPYC, Intel Xeon)."]}